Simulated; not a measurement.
{"formula": "BaAgAuGeS4", "space_group": "C2", "property": "dielectric response", "method": {"name": "r²SCAN perturbation theory for the field, and r²SCAN+rVV10 finite displacements for the vibrations, at 0 K", "program": "dft", "known_error": "In our tests against measurements, in r²SCAN, electronic permittivities over 5, in transition metals' compounds, were typically 16% too high (12 crystals), and static ones under 20 in those compounds were 13% off (10, mostly measured at room temperature)."}, "notes": ["In our tests on crystals that have gaps under 1.5 eV and no Pb or Bi, the electronic permittivity was up to 40% off.", "The indices and the reflectance, at normal incidence, hold well below the gap and above the vibrations, and the polarisability is by Clausius and Mossotti's relation. A single permittivity is a mean over directions, and the single index and the reflectance follow from the mean electronic permittivity. The principal indices are listed lowest first, and the birefringence is their spread.", "Tensors have x along a and y in the plane of a and b, and a Born tensor is that of the atom at its site's listed position, with a row for each direction of the field. An element's sites are numbered in the structure's order.", "The listed frequencies are harmonic, at Γ and transverse, with each degenerate set given once. Stability away from Γ wasn't calculated.", "The static permittivity is for a cell that keeps its shape, so it leaves out any part from a piezoelectric strain.", "The values leave out spin–orbit coupling.", "The remaining notes are on the crystal's structure and ground state.", "r²SCAN+rVV10 puts Cu's and Ag's filled d levels too high, so such a compound's gap is typically 0.6 to 1.1 eV too narrow, and can close."], "caution": "Some of these results are doubtful; see the notes after them.", "values": {"static_permittivity": 11.5, "electronic_permittivity": 6.23, "ionic_permittivity": 5.25, "refractive_index": 2.5, "principal_refractive_indices": [2.384, 2.483, 2.616], "birefringence": 0.232, "reflectance_below_the_gap": 0.183, "electronic_polarisability_Å3_per_formula_unit": 29.1, "static_permittivity_tensor": [[12.6, 0, 1.3], [0, 9.32, 0], [1.3, 0, 12.5]], "electronic_permittivity_tensor": [[6.49, 0, -0.34], [0, 5.68, 0], [-0.34, 0, 6.51]], "born_charges_e": [{"site": "Ag", "mean": 1.01, "tensor": [[1.25, 0, -0.02], [0, 0.77, 0], [0.06, 0, 1.01]]}, {"site": "Ba", "mean": 2.87, "tensor": [[2.85, 0, 0.41], [0, 3.15, 0], [0.44, 0, 2.61]]}, {"site": "Au", "mean": 0.55, "tensor": [[0.78, 0, -0.09], [0, 0.02, 0], [0.02, 0, 0.84]]}, {"site": "Ge", "mean": 2.81, "tensor": [[2.67, 0, -0.74], [0, 2.98, 0], [-0.38, 0, 2.78]]}, {"site": "S1", "mean": -1.71, "tensor": [[-1.4, 0.05, 0.24], [0.25, -1.57, 0.19], [-0.17, 0.36, -2.16]]}, {"site": "S2", "mean": -1.91, "tensor": [[-2.37, -0.36, -0.01], [-0.21, -1.9, -0.26], [0.1, -0.09, -1.46]]}], "infrared_active_frequencies_cm-1": [43, 47, 50, 62, 73, 87, 97, 117, 142, 159, 173, 182, 211, 228, 266, 302, 312, 347, 364, 384, 396], "permittivity_that_each_adds": [0.3, 0.67, 0.72, 0.01, 0.71, 0.14, 0.38, 0.44, 0.19, 0.09, 0.22, 0.03, 0.26, 0.17, 0.24, 0.03, 0.17, 0.02, 0.2, 0.12, 0.16], "other_optical_frequencies_cm-1": [], "highest_polar_longitudinal_frequency_cm-1": 414}, "structure": {"cell": {"a": 9.522, "b": 8.074, "c": 6.59, "beta": 130.75}, "sites": [["Ag", "2a", 0, 0, 0], ["Ba", "2b", 0, 0.3073, 0.5], ["Au", "2a", 0, 0.6407, 0], ["Ge", "2b", 0, 0.8124, 0.5], ["S", "4c", 0.1765, 0.6514, 0.8682], ["S", "4c", 0.1816, 0.9718, 0.486]], "relaxed_in": "r²SCAN+rVV10", "starting_structure": "a calculated one from the Open Quantum Materials Database"}, "ground_state": {"method": "r²SCAN+rVV10", "program": "dft", "energy_above_hull_meV_per_atom": 10, "magnetic_order": "none"}, "notes_on_the_results": {"notes": ["The least direct gap is only 0.90 eV in r²SCAN+rVV10, whose gaps are usually too narrow, so the electronic permittivity and the figures that grow with it may be too large. In our tests r²SCAN's ε∞ was 7% above measurement in GaAs, but 29% in Cu₂O, whose band edge has d states.", "Of the 5.25 that the ions add to the mean permittivity, 0.72 comes from the vibration at 50 cm⁻¹ (kinetic energy 58% Ba, 21% Au and 12% S), 0.71 from that at 73 cm⁻¹ (46% Au, 25% Ag and 16% S) and 0.67 from that at 47 cm⁻¹ (64% Ag and 25% Au). The lowest vibration that adds 0.1 or more is at 43 cm⁻¹ (51% Ba, 20% Ag, 15% S and 11% Au), and adds 0.30. The polar vibrations' mean frequency, weighted by what each adds and taken over inverse squares, is 72 cm⁻¹.", "The lowest optical vibration's kinetic energy is 51% Ba, 20% Ag, 15% S and 11% Au, and the highest one's 70% S and 30% Ge."]}, "run_times": {"this_property": ["r²SCAN+rVV10 finite-difference Γ-point phonons with their ground state (8 atoms, 5×5×5 k-mesh): 98 s on 16 vCPUs (AMD EPYC).", "r²SCAN DFPT permittivity and Born charges with their ground state (8 atoms, 5×5×5 k-mesh, further k-points of its own for the field's response): 31 s on 16 vCPUs (AMD EPYC).", "Together these used 34 vCPU-minutes."]}}